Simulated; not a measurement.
{"formula": "SiO2", "space_group": "C2/c", "property": "Seebeck coefficient against doping and temperature", "of": {"carriers": "holes"}, "method": {"name": "Boltzmann equation at a constant relaxation time, on HSE06's bands with spin–orbit coupling, as our own script fitted them to its levels and r²SCAN's", "program": "The DFT code and BoltzTraP2 26.3.1", "known_error": "In our only tests with gaps over 1 eV in r²SCAN, on three oxides and TiCoSb, whose gaps reach 2.2 eV, it fell short of all 14 measured coefficients, typically by a third."}, "notes": ["BoltzTraP2 interpolated the bands from 153 k-points that symmetry leaves distinct, and misses further points near the edges by about 1 meV.", "Each mass is that of one parabolic band with as many holes and the same conductivity or Seebeck coefficient.", "The values without an axis are for grains of all orientations side by side. In so low a symmetry the axes are the conductivity's principal ones, which are found anew at each doping and temperature.", "While one sign of carrier conducts, the coefficient depends on how the relaxation time changes with energy, and not on its length. The second set of values has scattering in proportion to the density of states, which in doped crystals missed measurements by more, nearly always falling short, and sometimes had the wrong sign.", "Doping only moves the Fermi level in the static crystal's bands, which is crude at 10²¹ per cm³. Phonon drag and polarons are left out, and whether the crystal can be so doped or so heated isn't calculated.", "The remaining notes are on the crystal's structure and ground state.", "The measured crystal that matches it was made under high pressure, and may be only metastable at normal pressure.", "A real form can lie above another if it is made at high pressure or temperature. DFT can also misrank two forms, as r²SCAN puts rutile above anatase, and hcp Co above bcc.", "The gap in r²SCAN is typically 20 to 30% too narrow, by our tests."], "caution": "Some of these results are doubtful; see the notes after them.", "structure": {"cell": {"a": 7.148, "b": 12.396, "c": 7.134, "beta": 119.56}, "sites": [["Si", "8f", 0.1822, 0.1415, 0.0725], ["Si", "8f", 0.216, 0.4081, 0.4588], ["O", "4c", 0.25, 0.25, 0], ["O", "4e", 0, 0.3659, 0.25], ["O", "8f", 0.0759, 0.1261, 0.5606], ["O", "8f", 0.209, 0.4617, 0.977], ["O", "8f", 0.2343, 0.3536, 0.6721]], "relaxed_in": "r²SCAN", "starting_structure": "a measured one from the Crystallography Open Database"}, "values": {"net_doping_per_cm3": [1e+18, 1e+19, 1e+20, 1e+21], "seebeck_coefficient_microvolt_per_K": {"300 K": [672, 474, 280, 118], "600 K": [773, 575, 378, 191], "900 K": [825, 627, 429, 235]}, "seebeck_coefficient_with_scattering_by_density_of_states_microvolt_per_K": {"300 K": [609, 411, 216, 45], "600 K": [698, 500, 302, 116], "900 K": [758, 560, 362, 170]}, "seebeck_coefficient_by_axis_microvolt_per_K": {"best conducting": {"300 K": [674, 476, 282, 120], "600 K": [773, 575, 377, 190], "900 K": [821, 622, 424, 230]}, "second": {"300 K": [660, 462, 267, 100], "600 K": [753, 555, 358, 171], "900 K": [807, 609, 411, 218]}, "third": {"300 K": [698, 500, 306, 145], "600 K": [809, 611, 413, 225], "900 K": [861, 663, 465, 271]}}, "conductivity_over_relaxation_time_1e18_per_ohm_m_s": {"300 K": [0.0082, 0.082, 0.82, 7.2], "600 K": [0.006, 0.06, 0.6, 5.3], "900 K": [0.0044, 0.044, 0.44, 4.1]}, "conductivity_over_relaxation_time_by_axis_1e18_per_ohm_m_s": {"best conducting": {"300 K": [0.013, 0.13, 1.3, 11], "600 K": [0.0095, 0.095, 0.94, 8.4], "900 K": [0.0069, 0.069, 0.68, 6.3]}, "second": {"300 K": [0.0087, 0.087, 0.85, 6.8], "600 K": [0.0056, 0.056, 0.55, 4.6], "900 K": [0.0037, 0.037, 0.37, 3.3]}, "third": {"300 K": [0.0032, 0.033, 0.33, 3.4], "600 K": [0.0031, 0.031, 0.31, 3.0], "900 K": [0.0027, 0.027, 0.27, 2.6]}}, "fermi_level_below_the_valence_band_top_eV": {"300 K": [-0.14, -0.08, -0.01, 0.07], "600 K": [-0.34, -0.22, -0.1, 0.03], "900 K": [-0.58, -0.4, -0.22, -0.03]}, "conductivity_mass_in_electron_masses": {"300 K": [3.4, 3.4, 3.5, 3.9], "600 K": [4.7, 4.7, 4.7, 5.3], "900 K": [6.3, 6.4, 6.4, 6.9]}, "seebeck_mass_in_electron_masses": {"300 K": [4.0, 4.0, 4.0, 4.4], "600 K": [4.4, 4.4, 4.4, 4.4], "900 K": [4.3, 4.3, 4.3, 4.3]}, "highest_power_factor_over_relaxation_time_1e10_W_per_m_K2_s": {"300 K": 10, "600 K": 19, "900 K": 23}, "doping_at_that_power_factor_per_cm3": {"300 K": 8e+20, "600 K": 1e+21, "900 K": 1e+21}, "seebeck_coefficient_at_that_power_factor_microvolt_per_K": {"300 K": 128, "600 K": 191, "900 K": 235}, "gap_of_these_bands_eV": 7.7}, "ground_state": {"method": "r²SCAN", "program": "dft", "energy_above_hull_meV_per_atom": 14, "magnetic_order": "none"}, "notes_on_the_results": {"notes": ["The bands are r²SCAN's, corrected by a fit to HSE06's own levels at 39 k-points. Near the edges the fit misses a point that is left out of it by about 1 meV, on average.", "The bands have a gap of 7.70 eV, against a gap of 6.53 eV in r²SCAN with spin–orbit coupling.", "Within 0.3 eV of their top, the valence bands have maxima at the zone-boundary point k = (0, 1, 0) (one valley), at the zone-boundary point k = (0, 1, 0) (one valley, 0.08 eV lower), at the zone-boundary point k = (0, 1, 0) (one valley, 0.23 eV lower) and at the zone-boundary point k = (0.5, 0.5, 0) (2 valleys, 0.23 eV lower). Here k is in the reciprocal axes of the conventional cell. Valleys with a barrier of under 15 meV between them count as one.", "The highest power factor is sought among the dopings of 10¹⁷ to 10²¹ per cm³ that give the coefficient the carriers' own sign, and leave the Fermi level within 0.5 eV of the gap. At 600 and 900 K it is still rising at one of those limits.", "The remaining notes are on the crystal's structure and ground state.", "The crystal lies 14 meV per atom above another structure of this formula, a measured one (COD 9005017) in space group P3_221."]}, "run_times": {"this_property": ["r²SCAN+SOC single point with band energies, 4 runs (24 atoms, 40 k-points): from 12 s (bands at 9 k-points) to 54 s (bands at 109 k-points) on 16 vCPUs (AMD EPYC), summing to 2.0 min.", "Gaussian-process model of a hybrid's correction to the bands, 3 runs: 2 to 4 s each on 4 vCPUs (Intel Xeon), summing to 8 s.", "HSE06+SOC single point with band energies, 2 runs (24 atoms, 20 k-points, light settings): 1.9 min (bands at 12 k-points) and 2.1 min (bands at 18 k-points) on 16 vCPUs (AMD EPYC).", "BoltzTraP2, band interpolation and Boltzmann transport (24 atoms, 11 bands, 153 irreducible k-points): 8 s on 4 vCPUs (Intel Xeon).", "BoltzTraP2, band interpolation and search for valleys (24 atoms, 11 bands, 153 irreducible k-points): 2 s on 4 vCPUs (Intel Xeon).", "Together these used 96 vCPU-minutes."]}}